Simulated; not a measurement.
{"film": "amorphous In–Ga–Zn oxide (In:Ga:Zn = 2:3:1)", "defect": "two H in an oxygen vacancy", "method": "Plane-wave PAW DFT in VASP 6.6.1, with the potentials In_d, Ga_d_GW, Zn, O and H, at 450 eV, in a periodic amorphous cell of about 72 metal atoms, made self-consistent at the one k-point (¼, ¼, ¼). Each run begins with a rough one in PBEsol, which in a charged cell gives a BRMIX warning, as it starts from neutral atoms. Every run is a single point at a structure that r²SCAN relaxed in our DFT code, in a cell that a learned potential had quenched. A defect's structure is a minimum from a search about one site. It needn't be the lowest there, nor its charge the stable one. The cell has one defect for about 100 O, and a uniform background cancels any charge. Its O are matched to the perfect film's by the least movement, which also names any vacant site, and a distance from the defect is from the nearest of that site and its H. r²SCAN and LAK are meta-GGAs, and HSE06 is a screened hybrid. A shift is a core electron's binding energy, as XPS sees it, less its element's mean in the perfect cell. An initial-state shift has no hole, and is that of the depth of r²SCAN's 1s level, for the metals too. A shift with the hole comes from the cost in total energy of taking an electron from one atom's O 1s, In 3d, Ga 2p or Zn 2p shell and out of the cell, while the valence electrons relax, without spin, and the atoms and the other core electrons are held. That cost less the 1s level's depth is set against its mean over eight O, or two atoms of that metal, drawn at random from the perfect cell, and the difference is added to the initial-state shift. A defect's cell is aligned with the perfect one on the levels of the half of the atoms that lie furthest from the defect. The atoms described are any hydroxyl's O, the nearest metal to any H on metal and, where electrons are trapped, the nearby metal or pair of metals whose spheres gain most s electrons in r²SCAN. Beside an H, those must also match the metals that hold the electrons in our DFT code. If that leaves no O or no metal, the most changed one is added, which is that within 4 Å whose 1s level the defect moves most, up or down. In, Ga and Zn count as bonded to O within 2.65, 2.35 and 2.5 Å, and to H within 2.45, 2.2 and 2.25, and H to O within 1.3. Sites with no such form, which can be most of them, give no value. Two sites that lead to one form count once, and a quantity is over those that have it in all its methods.", "film's_making": "The film is modelled by 8 cubic, periodic and stoichiometric cells of 174 atoms, with no surface and no hydrogen of their own. A learned potential cooled each from a melt, at 10 K/ps from 1,900 to 700 K, at no pressure. r²SCAN relaxed the cells to zero pressure, though a cube keeps a shear stress of about 1 GPa, and aged them: it put a vacancy (neutral, and +2) or a proton at each O, or a hydride beside each metal atom, relaxed, undid that and relaxed again, and kept any form that was over 0.04 eV lower with no O–O or metal–metal bond. A wider search can still find lower ones. A sputtered or ALD film isn't made so, and its structure may differ.", "known_errors": "An initial-state shift can have the wrong sign beside a defect: in our first 450 or so defects, r²SCAN's hole added 0.4 to 1.0 eV at a hydroxyl, and took 0.3 to 1.0 eV from a metal with trapped electrons, 0.2 ± 0.1 from a hydride's metal and 0.1 ± 0.2 from an O beside a vacancy. Beside a charged defect that was alone, with no free carriers, the shifts would be roughly 0.2 eV higher for each positive charge and lower for each negative one, which can be 100% of them, and that isn't added. The few drawn atoms leave the zero of the shifts with a hole unsure by about 0.04 eV, or 8% of a shift of 0.5 eV. In five defects' cells, a cutoff of 600 eV or four k-points moved r²SCAN's shifts by at most 0.01 eV, or 2% of their mean size. Between gases, such shifts were within about 5% of those of PySCF with all electrons, though each metal had only two or three gases. No larger cell was tried, and no second code has repeated a film.", "lab_check": "Against hydroxyls' measured O 1s shifts in eight crystalline hydroxides and oxyhydroxides, r²SCAN's were 14% (0.16 eV) off on average, mostly too small, which passes our bar of 25%. LAK's and HSE06's were 12% off. In amorphous InGaZnO₄, ZnGa₂O₄ and ZnAl₂O₄, seven separations of O 1s from a metal's line, less the same in that metal's own oxide, were 92% (0.23 eV) off in r²SCAN, which misses that bar, though the sources themselves scatter by 0.1 to 0.3 eV. The shifts of metal–metal bonds in GaSe and InSe had the right sign and were 33% too small, but are too few for a test. No shift at a vacancy or a hydride was checked.", "summary_of": "XPS shifts", "density_g/cm³": 5.81, "cells": 8, "the Ga 2p shift of the nearest metal to an H on metal at charge +2, with the hole, in eV": {"values": 8, "how_many_of_those_are_of_a_form_that": {"leaves a lasting rearrangement of the film": 1}, "mean": {"r²SCAN": 0.2, "LAK": 0.19, "HSE06": 0.2}, "standard_deviation": {"r²SCAN": 0.26, "LAK": 0.26, "HSE06": 0.27}, "least": {"r²SCAN": -0.15, "LAK": -0.18, "HSE06": -0.17}, "most": {"r²SCAN": 0.56, "LAK": 0.53, "HSE06": 0.59}}, "the Ga 2p shift of the nearest metal to an H on metal at charge 0, with the hole, in eV": {"values": 9, "how_many_of_those_are_of_a_form_that": {"leaves a lasting rearrangement of the film": 1}, "mean": {"r²SCAN": -0.2, "LAK": -0.21, "HSE06": -0.22}, "standard_deviation": {"r²SCAN": 0.21, "LAK": 0.21, "HSE06": 0.22}, "least": {"r²SCAN": -0.57, "LAK": -0.59, "HSE06": -0.6}, "most": {"r²SCAN": 0.1, "LAK": 0.05, "HSE06": 0.1}}, "the In 3d shift of the nearest metal to an H on metal at charge 0, with the hole, in eV": {"values": 5, "how_many_of_those_are_of_a_form_that": {"leaves a lasting rearrangement of the film": 1}, "mean": {"r²SCAN": 0.02, "LAK": 0.0, "HSE06": 0.03}, "standard_deviation": {"r²SCAN": 0.16, "LAK": 0.18, "HSE06": 0.17}, "least": {"r²SCAN": -0.16, "LAK": -0.23, "HSE06": -0.15}, "most": {"r²SCAN": 0.19, "LAK": 0.18, "HSE06": 0.22}}, "the O 1s shift of a hydroxyl's O at charge +2, with the hole, in eV": {"values": 8, "how_many_of_those_are_of_a_form_that": {"leaves a lasting rearrangement of the film": 1}, "mean": {"r²SCAN": 1.54, "LAK": 1.67, "HSE06": 1.56}, "standard_deviation": {"r²SCAN": 0.34, "LAK": 0.33, "HSE06": 0.35}, "least": {"r²SCAN": 1.33, "LAK": 1.45, "HSE06": 1.33}, "most": {"r²SCAN": 2.36, "LAK": 2.48, "HSE06": 2.42}}, "the O 1s shift of the most changed O within 4 Å at charge 0, with the hole, in eV": {"values": 8, "how_many_of_those_are_of_a_form_that": {"leaves a lasting rearrangement of the film": 1}, "mean": {"r²SCAN": -0.14, "LAK": -0.13, "HSE06": -0.15}, "standard_deviation": {"r²SCAN": 0.44, "LAK": 0.45, "HSE06": 0.46}, "least": {"r²SCAN": -1.12, "LAK": -1.13, "HSE06": -1.16}, "most": {"r²SCAN": 0.3, "LAK": 0.33, "HSE06": 0.3}}, "the change from the perfect film in the mean initial-state shift of the O other than a hydroxyl's within 4 Å of the defect at charge +2, in eV": {"values": 8, "how_many_of_those_are_of_a_form_that": {"leaves a lasting rearrangement of the film": 1}, "mean": {"r²SCAN": 0.2}, "standard_deviation": {"r²SCAN": 0.08}, "least": {"r²SCAN": 0.02}, "most": {"r²SCAN": 0.28}}, "the change from the perfect film in the mean initial-state shift of the O within 4 Å of the defect at charge 0, in eV": {"values": 8, "how_many_of_those_are_of_a_form_that": {"leaves a lasting rearrangement of the film": 1}, "mean": {"r²SCAN": 0.0}, "standard_deviation": {"r²SCAN": 0.07}, "least": {"r²SCAN": -0.06}, "most": {"r²SCAN": 0.15}}, "the change from the perfect film in the number of the cell's O other than a hydroxyl's with an initial-state shift of over +0.8 eV at charge +2": {"values": 8, "how_many_of_those_are_of_a_form_that": {"leaves a lasting rearrangement of the film": 1}, "mean": {"r²SCAN": 0.88}, "standard_deviation": {"r²SCAN": 0.83}, "least": {"r²SCAN": 0.0}, "most": {"r²SCAN": 2.0}}, "the change from the perfect film in the number of the cell's O with an initial-state shift of over +0.8 eV at charge 0": {"values": 8, "how_many_of_those_are_of_a_form_that": {"leaves a lasting rearrangement of the film": 1}, "mean": {"r²SCAN": 0.12}, "standard_deviation": {"r²SCAN": 0.83}, "least": {"r²SCAN": -1.0}, "most": {"r²SCAN": 1.0}}}